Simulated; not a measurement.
{"formula": "NiPS4", "space_group": "P-1", "property": "lattice thermal conductivity", "of": {"temperature_K": 300}, "method": {"name": "the phonons' Boltzmann equation with three-phonon, four-phonon and isotope scattering but none by spins, and wave-like tunnelling between branches, on forces from r²SCAN+rVV10", "program": "The DFT code, phono3py 4.13 and FourPhonon 1.3, with our own scripts for the force constants", "known_error": "Our test against measurement left out runs that failed such a check."}, "notes": ["The crystal is taken as perfectly ordered, and any mixing of its elements on one kind of site, as in a solid solution, would usually lower the conductivity, and greatly if their masses differ widely.", "The forces are those of the antiferromagnetic state that was calculated, at 0 K. Heat that the spins carry is left out, and so is their scattering of phonons. That scattering would lower the lattice's part, above all where the spins are disordered. In our test at 300 K, MnF₂, MnO and MnTe, and NiO and Fe₂O₃ with a U, came out at 0.7 to 1.4 times their measured conductivities, but Cr₂O₃ at 3.4 times.", "An element's sites are numbered in the order in which the structure lists them.", "Wavevectors q are in the reciprocal axes of the conventional cell.", "The remaining notes are on the crystal's structure and ground state.", "r²SCAN's large moments can open a gap in a chalcogenide or pnictide of Fe, Co or Ni that is really a metal, as FeSe is, though a real gap may also be over twice as wide.", "r²SCAN+rVV10 can choose the wrong magnetic order, or give one to a crystal that really has none."], "caution": "Some of these results are doubtful; see the notes after them.", "values": {"conductivity_W_per_m_K": null}, "structure": {"cell": {"a": 5.704, "b": 6.808, "c": 7.842, "alpha": 77.55, "beta": 84.3, "gamma": 77.12}, "sites": [["Ni", "1a", 0, 0, 0], ["Ni", "1h", 0.5, 0.5, 0.5], ["P", "2i", 0.2427, 0.7603, 0.7414], ["S", "2i", 0.0698, 0.2481, 0.1064], ["S", "2i", 0.2142, 0.782, 0.482], ["S", "2i", 0.3251, 1.0005, 0.8202], ["S", "2i", 0.4974, 0.4905, 0.7782]], "relaxed_in": "r²SCAN+rVV10", "starting_structure": "a calculated one from the Alexandria database"}, "ground_state": {"method": "r²SCAN+rVV10", "program": "dft", "energy_above_hull_meV_per_atom": 115, "magnetic_order": "antiferromagnetic"}, "notes_on_the_results": {"notes": ["The conductivity isn't settled, since the fitted force constants miss the cubic forces by 26.5%, where the limit is 25%. That is a failure of the fit, which in a magnet or a metal can come of the electrons changing their state as the atoms move.", "The solution itself came to 1.39 W/(m K), as a mean over directions. That and the figures below may be far off, and count as no values. The force constants were fitted to the forces in 70 randomly displaced supercells, with Born charges found by perturbation theory with PBEsol+U, on the crystal as relaxed in that, with a U of 6.2 eV on Ni.", "By direction, the solution came to 0.54 W/(m K) along a, 1.54 along b and 2.16 along c, and its principal values are 0.25, 0.26 and 3.67. The lowest lies 19° from a. The lowest isn't settled, since much of it is tunnelling between modes, which this method overestimates across weakly bound layers or chains. The middle principal value, 0.26, may be too high, since 34% of it is tunnelling between modes, which this method overestimates across weakly bound chains or molecules.", "The heat capacity is 1.45 MJ/(m³ K). In displacements as large as classical thermal motion's, the cubic forces are 18% of the harmonic ones. The strongest bonds set that figure, which says little of a loosely held atom. Over all the modes, most of which carry little heat, the phonons' widths are on average 7.2% of their frequencies, and would be 2.8% without four-phonon scattering. Four-phonon collisions make 35% of the scattering of those that carry the heat.", "Half of the heat is carried by phonons below 113 cm⁻¹, and nine tenths below 237, in a spectrum that reaches 628 and whose widest gap runs from 434 to 511. Half is carried by free paths of over 5.6 nm, in modes that hold 3.0% of the heat capacity. Half is carried by phonons that are faster than 3.6 km/s, and half by those that live longer than 1.6 ps. These medians follow whichever modes still carry the heat, so more scattering can raise them.", "By frequency, in steps of 25 cm⁻¹ from zero, the shares of the heat are 14, 13, 5, 13, 8, 13, 14, 1, 3 and 10%, with 4% above 250. By branch, counted from the lowest at each wavevector, the first 6 carry 4, 10, 12, 2, 1 and 1%, and the other 30 together 69%.", "These are the 8 modes with the largest shares of the heat on this mesh of 693 wavevectors, each with its number of equivalent wavevectors, its frequency, speed and lifetime, and their joint share: branch 3 at q = (1/11, 0, 0), ×2, 22 cm⁻¹, 7.2 km/s, 9.8 ps, 3.1%; branch 3 at q = (0, 1/9, 0), ×2, 25 cm⁻¹, 7.3 km/s, 6.3 ps, 2.1%; branch 2 at q = (1/11, 0, 1/7), ×2, 15 cm⁻¹, 4.8 km/s, 13 ps, 1.8%; branch 3 at q = (0, 0, 1/7), ×2, 32 cm⁻¹, 7.1 km/s, 4.2 ps, 1.6%; branch 2 at q = (2/11, 1/9, 0), ×2, 21 cm⁻¹, 4.8 km/s, 6.1 ps, 0.7%; branch 3 at q = (2/11, 0, 0), ×2, 42 cm⁻¹, 6.4 km/s, 3.3 ps, 0.6%; branch 3 at q = (1/11, 2/9, 0), ×2, 31 cm⁻¹, 5.8 km/s, 3.2 ps, 0.5%; branch 2 at q = (1/11, 0, 0), ×2, 12 cm⁻¹, 2.2 km/s, 17 ps, 0.5%. The modes nearest Γ also stand for the longer waves that the mesh misses, so their shares, and those of the lowest frequencies, depend on the mesh. The four-phonon rates are sampled at random, so the lifetime and share of a mode that is scattered mostly that way can be far off.", "It would be 66% higher without four-phonon scattering, 1% higher with one isotope of each element, and 1% lower by relaxation times, which treat every collision as resisting the flow. Tunnelling between modes gives 19% of it, or 0.26 W/(m K), which is left out of the shares of the heat above. Our own correction for the longest sound waves, which phono3py's mesh samples poorly, gives 5% of the conductivity. In grains of 100 nm, whose walls scatter every phonon, it is 1.29 W/(m K), or 93% as much. That includes 0.26 W/(m K) of tunnelling, which was calculated again with the walls' scattering added to the modes' widths. Of the heat in those grains, tunnelling aside, half is carried below 118 cm⁻¹ and nine tenths below 238, and the lowest three branches carry 22%. Tunnelling isn't calculated again for the mean values without four-phonon scattering and with one isotope of each element, but is held at 0.26 W/(m K).", "By the fitted force constants, the lowest optical mode at Γ is 42 cm⁻¹, with 83% of its kinetic energy on S (53% on S2 and 12% on S4) and 17% on P; and the lowest mode of the waves that double the cell, at q = (0, 1/2, 0), is 20 cm⁻¹, moving the atoms mostly along a, with 65% of its kinetic energy on S (22% on S3 and 18% on S1), 19% on Ni (19% on Ni1) and 16% on P. Under 40 cm⁻¹ the fit can be off by tens of cm⁻¹, and can hide a weak instability. A mode can be low because its atoms are heavy, so these shares needn't show which atom is held most loosely.", "At 300 K its phonons are strongly damped. Heat then also shifts their frequencies, which is left out, and can change the value by a third or more.", "A separate calculation of its harmonic spectrum, by frozen waves, found no imaginary mode at its own wavevectors."]}, "run_times": {"this_property": ["Drawing of randomly displaced supercells: 2 s on 4 vCPUs (AMD EPYC).", "r²SCAN+rVV10 single point, 74 runs (spin-polarised): from 69 s (72 atoms, 18 k-points) to 9.7 min (120 atoms, 16 k-points) on 16 vCPUs (AMD EPYC), summing to 5.2 h.", "PBEsol+U single point, 5 runs (24 atoms, spin-polarised): from 9 s (18 k-points) to 24 s (96 k-points) on 16 vCPUs (AMD EPYC), summing to 71 s.", "PBEsol+U single point, 4 runs (24 atoms, 12 k-points, spin-polarised, light settings): 16 to 46 s each on 4 vCPUs (AMD EPYC), summing to 95 s.", "PBEsol+U search for the lowest filling of the orbitals, 2 runs (24 atoms, 6 k-points, spin-polarised, light settings): 36 s to 4.2 min each on 4 vCPUs (AMD EPYC).", "PBEsol+U relaxation, 2 runs (24 atoms, spin-polarised): 37 s (75 k-points, 2 steps) and 83 s (40 k-points, 10 steps) on 16 vCPUs (AMD EPYC).", "PBEsol+U single point with band energies, 3 runs (24 atoms, 75 k-points, spin-polarised): from 24 s (bands at 15 k-points) to 47 s (bands at 146 k-points) on 16 vCPUs (AMD EPYC), summing to 99 s.", "PBEsol+U DFPT permittivity and Born charges with their ground state (24 atoms, 40 k-points, further k-points of its own for the field's response, spin-polarised): 10 min on 16 vCPUs (AMD EPYC).", "phono3py and FourPhonon, phonon Boltzmann transport with three-phonon scattering and randomly sampled four-phonon processes, after a fit of force constants to given forces (12 atoms, 693 three-phonon q-points): 7.2 min on 16 vCPUs (AMD EPYC).", "Together these used 89 vCPU-hours."]}}